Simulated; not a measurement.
{"formula": "BeTe", "space_group": "F-43m", "property": "band gap", "method": {"name": "HSE06, without phonons or spin–orbit coupling, but for the values that name the coupling", "program": "dft", "known_error": "In our tests on 150 semiconductors to which it gave 1 to 4 eV, HSE06 missed the measured gap by 0.3 eV on average, and was up to about 1 eV too narrow in ionic ones."}, "notes": ["The change that spin–orbit coupling makes to the gap is from HSE06 made self-consistent with it.", "In our tests on 16 gaps under 4 eV, HSE06 with the coupling was 0.2 eV narrower than measured on average, and it can be 1 eV narrower in an ionic crystal."], "structure": {"cell": {"a": 5.658}, "sites": [["Be", "4a", 0, 0, 0], ["Te", "4c", 0.25, 0.25, 0.25]], "relaxed_in": "r²SCAN", "starting_structure": "a calculated one from the Materials Project"}, "values": {"band_gap_eV": 2.69, "gap_type": "indirect", "valence_top_at": "Γ", "conduction_bottom_at": "X", "least_direct_gap_eV": 4.48, "least_direct_gap_at": "Γ", "band_gap_with_spin_orbit_eV": 2.38, "least_direct_gap_with_spin_orbit_eV": 4.12}, "measured": ["The measured band gap is about 2.7 eV, an indirect gap, at about 300 K, on a bulk sample, taken here to be of the form with space group F-43m (quoted by Woods-Robinson et al., arXiv:1910.08153, 2019).", "The measured least direct gap is about 4.1 eV, at room temperature (quoted by Woods-Robinson et al., arXiv:1910.08153, 2019).", "A measured gap includes the effects of vibrations and of spin–orbit coupling, which usually narrow it, and an optical one is lower again by the exciton's binding. Where the gap is indirect, a value that isn't said to be direct or indirect may be the lowest direct gap.", "Measured: band gap 2.8 eV.", "Measured: band gap 2.8 eV (zinc blende, 300 K, indirect, optical reflection).", "Measured: smallest direct gap 4.1 eV (zinc blende, 300 K, optical reflection).", "Measured: smallest direct gap 4.2 eV.", "Measured: smallest direct gap 4.1 eV (298 K)."], "ground_state": {"method": "r²SCAN", "program": "dft", "energy_above_hull_meV_per_atom": 0, "band_gap_eV": 2.37, "band_gap_with_spin_orbit_eV": 2.09, "magnetic_order": "none"}, "run_times": {"this_property": ["HSE06 single point, 2 runs (2 atoms): 2 s (4×4×4 k-mesh) and 3 s (6×6×6 k-mesh) on 16 vCPUs (AMD EPYC).", "HSE06+SOC single point (2 atoms, 4×4×4 k-mesh): 6 s on 16 vCPUs (AMD EPYC).", "Together these used 2.9 vCPU-minutes."]}}